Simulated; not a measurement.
{"material": "amorphous Cu₃₉Zr₃₃Si₂₈", "family": "amorphous metals", "design": {"base": "Cu", "second": "Zr", "second_percent": 33, "third": "Si", "third_percent": 28, "fourth": null, "fourth_percent": 0}, "nominal_atomic_percent": {"Cu": 39.0, "Si": 28.0, "Zr": 33.0}, "method": "The learned potential PET-MAD-S 1.6 cooled 6 melts of about 100 atoms (starting temperature 2000 to 2300 K) at 22 to 26 K/ps, with its pressure corrected to DFT's, to 45% of their starting temperature, and then to 300 K in a few ps. r²SCAN then relaxed each glass's atoms and volume at 0 K. So fast a quench leaves more disorder than a real glass has, and the composition may really crystallise or unmix. VASP then calculated the cells in r²SCAN at one k-point, without spin. A cell counts as relaxed if no force is over 0.15 eV/Å. For the moduli, our DFT code relaxed the atoms of each cell further, to a tolerance of 0.01 eV/Å, in r²SCAN at one k-point, at VASP's volume and with spin treated as in VASP. In the cells that gave moduli, atoms moved by up to 0.21 Å, so some of the moduli are of a slightly different structure from the other values'. Our DFT code then relaxed the atoms again under each of six strains, at ±1%. A cell gives no moduli if an atom then moves by over 0.15 Å. The cells that stay elastic may be stiffer than the others. A standard error from two or three cells can be far too small. One k-point is coarse for a metal, so a finer mesh could move the moduli either way. The moduli are Voigt's averages, an upper bound. Neighbours are counted within the mean of their solid-angle shells, and their means are over the atoms. The mean bond length averages each kind of bond's median. In the list of neighbours alone, the pairs of Zr with any metal are instead counted up to the first minimum in each pair's radial distribution function, pooled over our metallic glasses: 3.82 Å for Cu–Zr and 4.18 Å for Zr–Zr. Those minima are broad, and cutoffs that were 0.1 Å shorter would lower the count around Zr by 2%. The longest of those pairs needn't touch. The solid-angle shells leave out a large atom's furthest neighbours, so the mean coordination number is under this list's average of 12.8, and the mean bond length is shorter than it would be over this list's pairs. Counts up to those minima weren't in the check against measurements. The formation energy is from the elements' crystals and molecules, whose runs had their own cutoff and k-meshes, with no correction.", "check_against_measurements": {"summary": "Against measurements on amorphous metals, this method's mean error, and its root-mean-square error in a change, were: density 3% high and 9% (31 cases); Young's modulus 9% low and 17% (58 cases, and 2 with no value). Over amorphous materials of all sorts, they were 1% high and 2% for 50 bond lengths, and 1% high and 13% for 53 coordination numbers. No formation energy or thermal conductivity was compared. Magnetisations were compared almost only for alloys rich in Fe, Co and Ni. The spins start parallel, so a dilute alloy can keep a moment here and really be no ferromagnet, as Co₄₅Y₅₅ did, with 0.12 T. Moduli for which DFT relaxed the atoms under strain, as here, weren't compared with measurements. In those that were, a learned potential proposed how the atoms shift, which relaxes them less fully, and so gives stiffer values. So this record's method is probably further below measured moduli, on average, than that comparison shows.", "properties": {"density": {"bar": "missed, with an error in a change of 9%, against a bar of 5.5% and 80% for predicting no change", "least_change_taken_as_resolved": "10%"}, "Young's modulus": {"bar": "unchecked", "least_change_taken_as_resolved": "22%"}}}, "density_g_per_cm3": {"mean": 6.57, "standard_error": 0.011, "cells": 6}, "youngs_modulus_gpa": {"mean": 119.29, "standard_error": 5.989, "cells": 3}, "mean_coordination": {"mean": 11.6, "standard_error": 0.053, "cells": 6}, "mean_bond_length_angstrom": {"mean": 2.798, "standard_error": 0.002, "cells": 6}, "formation_energy_ev_per_atom": {"mean": -0.386, "standard_error": 0.004, "cells": 6}, "reuss_lower_bound_on_youngs_modulus_gpa": 114.316, "neighbours": {"Cu": {"Cu": {"number": 3.915, "median_distance_angstrom": 2.555}, "Si": {"number": 2.607, "median_distance_angstrom": 2.438}, "Zr": {"number": 4.902, "median_distance_angstrom": 2.943}}, "Si": {"Cu": {"number": 3.631, "median_distance_angstrom": 2.438}, "Si": {"number": 0.833, "median_distance_angstrom": 2.613}, "Zr": {"number": 5.571, "median_distance_angstrom": 2.83}}, "Zr": {"Cu": {"number": 5.793, "median_distance_angstrom": 2.943}, "Si": {"number": 4.727, "median_distance_angstrom": 2.83}, "Zr": {"number": 6.182, "median_distance_angstrom": 3.464}}}, "notes_on_the_results": {"remarks": ["Cell 1 gave no elastic constants. An atom moved by over 0.15 Å under a strain of 1%, which doesn't count as elastic.", "Cell 5 gave no elastic constants. An atom moved by over 0.15 Å under a strain of 1%, which doesn't count as elastic.", "Cell 6 gave no elastic constants. An atom moved by over 0.15 Å under a strain of 1%, which doesn't count as elastic."]}, "run_times": ["tight r²SCAN relaxation in our DFT code, 6 runs (97 to 103 atoms): 29 to 88 s each on 16 vCPUs (AMD EPYC, Intel Xeon).", "r²SCAN relaxations in our DFT code at a strain of each sign, 21 runs (97 to 103 atoms): 57 to 144 s each on 16 vCPUs (AMD EPYC, Intel Xeon)."]}